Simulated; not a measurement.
{"formula": "Ba3WO6", "space_group": "P-1", "property": "Bader charges", "method": {"name": "r²SCAN, with Bader's analysis of the density", "program": "our DFT code", "known_error": "In our tests on over 100 crystals, our DFT code's and VASP's mean charges of an element differed by 0.01 e in the median, and by about 0.3 e at most, in perchlorates, where our DFT code's match a calculation with all the electrons."}, "notes": ["Sites are numbered by element in the order of the structure's list, and are given only where an element's atoms differ by 0.05 e or more.", "A Bader charge is not an oxidation state: in a salt it's usually smaller, and in an alloy it also counts how the atoms share the space.", "Our own script averages the atoms' charges, and gives any maximum of the density on a bond between two like atoms of a non-metal or metalloid to those atoms.", "The values leave out spin–orbit coupling.", "The remaining notes are on the crystal's structure and ground state.", "In a wide-gap oxide of Ti, V, Nb, Ta, Mo or W, the gap in r²SCAN is typically 0 to 15% below the measured edge of absorption, by our tests."], "values": {"mean_charges_e": {"Ba": 1.58, "W": 3.13, "O": -1.31}, "charges_of_unlike_sites_e": {"O1": -1.33, "O2": -1.27, "O3": -1.32, "O4": -1.29, "O5": -1.34, "O6": -1.3}, "mean_basin_volumes_Å3": {"Ba": 24.6, "W": 8.7, "O": 15.2}}, "structure": {"cell": {"a": 6.063, "b": 6.54, "c": 8.786, "alpha": 93.57, "beta": 90.07, "gamma": 90.28}, "sites": [["Ba", "2i", 0.2461, 0.2056, 0.2422], ["Ba", "2i", 0.2461, 0.7226, 0.4989], ["Ba", "2i", 0.2488, 0.6782, 0.0348], ["W", "2i", 0.2541, 0.2776, 0.7358], ["O", "2i", 0.0042, 0.4679, 0.7291], ["O", "2i", 0.069, 0.0519, 0.6858], ["O", "2i", 0.1975, 0.2668, 0.9531], ["O", "2i", 0.3074, 0.3223, 0.5255], ["O", "2i", 0.4427, 0.5228, 0.7912], ["O", "2i", 0.4832, 0.8803, 0.2571]], "relaxed_in": "r²SCAN", "starting_structure": "a calculated one from the Materials Project"}, "ground_state": {"method": "r²SCAN", "program": "our DFT code", "energy_above_hull_meV_per_atom": 37, "magnetic_order": "none"}, "notes_on_the_results": {"notes": ["The remaining notes are on the crystal's structure and ground state.", "The crystal's relaxation began in space group P1 with 20 atoms in the primitive cell, and ended within 0.03 Å of the higher symmetry of space group P-1.", "The crystal lies 37 meV per atom above another structure of this formula, one built by analogy with a form of Sr₃WO₆, in space group P1."]}, "run_times": {"this_property": ["Our DFT code, r²SCAN single point with Bader charges (20 atoms, 108 k-points): 22 s on 16 vCPUs (AMD EPYC)."]}}